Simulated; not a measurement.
{"formula": "Ag3Sc3ZrS8", "space_group": "R-3m", "property": "orbital make-up of the electronic states", "method": {"name": "r²SCAN, with Löwdin's projections of the states", "program": "our DFT code", "known_error": "In our tests on 61 crystals, our DFT code and VASP agreed within 0.05 eV on a centre and 1 point on a share nine times in ten, but another choice of orbitals often changes a share by 10 to 60% of itself, and typically moves a centre by 0.1 eV, or by 0.3 for an early metal's d and 0.7 for a metal's p."}, "notes": ["Our DFT code projects the states on free atoms' orbitals, made orthogonal by Löwdin's method, and our own script averages over energy, so counts and shares are approximate.", "A shell's centre is the mean energy of the middle 80% of its filled states, over all its element's atoms, and its marks are the means around their 10% and 90% points. Its count includes its share of the bonds, so a formally empty shell has one too.", "The shares of the highest filled and the lowest empty state are means over any states that are degenerate with them. Those within 0.3 eV can differ, since a flatter band nearby can outweigh that state.", "The rest of the states lies in shells that aren't named, such as most elements' outer s, or in no orbital, as between the atoms. Most metals' empty p shells aren't projected on, so their neighbours' counts and shares take in part of that weight.", "The d shell of Sc is wide enough to take in part of the neighbours' states, so its weight in the filled states can be too high.", "The remaining notes are on the crystal's structure and ground state.", "r²SCAN puts Cu's and Ag's filled d levels too high, so such a compound's gap is typically 0.6 to 1.1 eV too narrow, and can close."], "values": {"filled_shells": {"Ag 4d": {"electrons_per_atom": 9.9, "centre_eV": -2.82, "lower_mark_eV": -4.0, "upper_mark_eV": -1.1}, "Sc 3d": {"electrons_per_atom": 1.6, "centre_eV": null, "lower_mark_eV": null, "upper_mark_eV": -0.8}, "Zr 4d": {"electrons_per_atom": 2.5, "centre_eV": null, "lower_mark_eV": null, "upper_mark_eV": -1.7}, "S 3p": {"electrons_per_atom": 4.8, "centre_eV": -2.68, "lower_mark_eV": -4.4, "upper_mark_eV": -0.7}}, "shares_within_0.3_eV_of_the_valence_band_top_percent": {"S 3p": 69, "Ag 4d": 24, "Sc 3d": 3, "Zr 4d": 1, "the rest": 3}, "shares_within_0.3_eV_of_the_conduction_band_bottom_percent": {"Zr 4d": 41, "Sc 3d": 38, "S 3p": 11, "Ag 4d": 1, "the rest": 10}, "shares_of_the_highest_filled_state_percent": {"S 3p": 67, "Ag 4d": 26, "Zr 4d": 2, "Sc 3d": 1, "the rest": 4}, "shares_of_the_lowest_empty_state_percent": {"Sc 3d": 41, "Zr 4d": 36, "S 3p": 7, "Ag 4d": 3, "the rest": 13}}, "structure": {"cell": {"a": 7.498, "c": 19.042}, "sites": [["Ag", "9d", 0.5, 0, 0.5], ["Sc", "9e", 0.5, 0, 0], ["Zr", "3a", 0, 0, 0], ["S", "6c", 0, 0, 0.2582], ["S", "18h", 0.1661, 0.8339, 0.0746]], "relaxed_in": "r²SCAN", "starting_structure": "a calculated one from the Alexandria database"}, "ground_state": {"method": "r²SCAN", "program": "our DFT code", "energy_above_hull_meV_per_atom": 42, "magnetic_order": "none"}, "notes_on_the_results": {"notes": ["Part of Sc 3d lies far down, among the s bands, which pull its lower mark down to −9.5 eV, and can pull its centre too, which comes out at −3.07 eV, so neither is given as a value.", "Part of Zr 4d lies far down, among the s bands, which pull its lower mark down to −10.5 eV, and can pull its centre too, which comes out at −3.75 eV, so neither is given as a value.", "Energies are from the valence-band top, and states are counted down to −12 eV, or −17 for Sc 3d, Zr 4d and S 3p. A shell may have gaps between its marks, so its centre is a mean and needn't be a level. Weight in a distant band can pull a mark far out, and the centre too."]}, "run_times": {"this_property": ["Our DFT code, r²SCAN single point with density of states (15 atoms, 4×4×4 k-mesh, 9×9×9 k-mesh for the density of states): 15 s on 16 vCPUs (AMD EPYC)."]}}